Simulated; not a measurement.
{"formula": "Cs12O3Cl5", "space_group": "P-62m", "property": "magnetic ground state among collinear orders", "method": {"name": "r²SCAN+rVV10", "program": "dft", "known_error": "On oxides and halides that come out as metals without a U in our tests, it told rightly whether a magnet has a net moment or is an antiferromagnet in 25 of 44, and gave moments to 32 of 38 that have no magnetic order. Its competing phases and elements may have used any of our builds. Put on one zero, their energies agreed within 0.13 meV per atom in nine of ten, but about one magnetic run in fifty ended in another state."}, "notes": ["The polarisation is averaged over about 0.1 eV.", "Without a U, r²SCAN+rVV10 can turn an insulating oxide or halide with moments into a metal.", "r²SCAN+rVV10 can give a metal moments that are too large, or that the real one lacks, and can choose the wrong order."], "caution": "Some of these results are doubtful; see the notes after them.", "structure": {"cell": {"a": 13.809, "c": 4.575}, "sites": [["Cs", "3f", 0.1851, 0, 0], ["Cs", "3f", 0.4635, 0, 0], ["Cs", "6k", 0.2104, 0.7716, 0.5], ["O", "3g", 0.3401, 0, 0.5], ["Cl", "2c", "1/3", "2/3", 0], ["Cl", "3f", 0.711, 0, 0]], "relaxed_in": "r²SCAN+rVV10", "starting_structure": "a calculated one from the Alexandria database"}, "values": {"magnetic_order": "ferromagnetic", "kind_of_order_is_decided_in_this_method": false, "net_moment_μB_per_formula_unit": 0.8, "magnetisation_T": 0.012, "spin_polarisation_at_fermi_level_percent": 53, "list_of_orders": [{"order": "parallel spins", "energy_meV_per_magnetic_atom": 0}, {"order": "no moments", "energy_meV_per_magnetic_atom": 32}]}, "ground_state": {"method": "r²SCAN+rVV10", "program": "dft", "energy_above_hull_meV_per_atom": 32}, "notes_on_the_results": {"notes": ["By their coarse meshes of k-points, the list's energies can be several meV off.", "The magnetic order is undecided, since no order with opposed spins was tried. The values are for parallel spins. The moment lies between the atoms.", "This is the lowest state found from two collinear starts. The list's distances and energies, per magnetic atom, are from rougher runs with fewer k-points, on the structure relaxed from parallel spins. With the two compared states relaxed and with the full k-points, the best other state lies 29 meV per magnetic atom higher. Most of the moment lies outside the spheres of the atoms that count as magnetic, so these energies aren't couplings between those atoms' spins. The atoms that count as magnetic here are 1/4 of the Cs.", "The majority spin has a gap of 0.10 eV, with the Fermi level within 0.05 eV of its lower edge."]}}